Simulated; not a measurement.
{"formula": "Sn3P2Se6", "space_group": "P-3", "property": "band gap", "method": {"name": "HSE06, without phonons or spin–orbit coupling, but for the values that name the coupling", "program": "dft", "known_error": "In our tests on 27 semiconductors to which it gave under 1 eV, HSE06 missed the measured gap by 0.2 eV on average."}, "notes": ["HSE06's band edges were sought on its k-mesh, at points where the ground state's bands lie at or near their edges, and where its own levels pointed to a narrower gap. So a place that symmetry doesn't fix is usually taken from those bands, and is only rough.", "The change that spin–orbit coupling makes to the gap is from HSE06 made self-consistent with it.", "Coordinates of k are in the reciprocal axes of the conventional cell."], "caution": "The crystal's structure or ground state is in some doubt; see the notes after the results.", "values": {"band_gap_eV": 0.28, "gap_type": "indirect", "valence_top_at": "Γ", "conduction_bottom_at": "near k = (0.59, −0.22, 0.03)", "least_direct_gap_eV": 1.01, "least_direct_gap_at": "Γ", "band_gap_with_spin_orbit_eV": 0.26, "least_direct_gap_with_spin_orbit_eV": 0.97}, "structure": {"cell": {"a": 7.235, "c": 6.535}, "sites": [["Sn", "1a", 0, 0, 0], ["Sn", "2d", "1/3", "2/3", 0.3459], ["P", "2d", "1/3", "2/3", 0.8909], ["Se", "6g", 0.0909, 0.3627, 0.7272]], "relaxed_in": "r²SCAN+rVV10", "starting_structure": "a calculated one from the Alexandria database"}, "ground_state": {"method": "r²SCAN+rVV10", "program": "dft", "energy_above_hull_meV_per_atom": 151, "band_gap_eV": 0.0, "band_gap_with_spin_orbit_eV": 0.0, "magnetic_order": "none"}, "notes_on_the_results": {"notes": ["The remaining notes are on the crystal's structure and ground state.", "The ground state's bands, in r²SCAN+rVV10, touch or overlap only slightly, and that functional can close a real gap."]}, "run_times": {"this_property": ["HSE06 single point with band energies, 3 runs (11 atoms): from 26 s (3×3×3 k-mesh, bands at 5 k-points) to 48 s (4×4×4 k-mesh, bands at 3 k-points) on 16 vCPUs (AMD EPYC), summing to 1.7 min.", "HSE06+SOC single point with band energies, 4 runs (11 atoms, 36 k-points): from 2.1 min (bands at 1 k-point) to 3.1 min (bands at 4 k-points) on 32 vCPUs (AMD EPYC), summing to 10 min.", "Together these used 5.8 vCPU-hours."]}}